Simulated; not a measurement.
{"formula": "Ta6NiAl2", "space_group": "P-62m", "property": "relaxed structure and formation energy", "method": {"name": "r²SCAN", "program": "dft", "known_error": "On alloys and other crystals with few anions or none in our tests, it missed measured formation enthalpies by 0.05 eV per atom and volumes by 1.5% on average. Its competing phases and elements may have used any of our builds. Put on one zero, their energies agreed within 0.13 meV per atom in nine of ten, but about one magnetic run in fifty ended in another state."}, "notes": ["A learned potential took the relaxation's first steps, and DFT finished it. No distortion of lower symmetry was looked for, except any that an order of spins or orbitals brings, so the crystal may be unstable against one.", "The values with spin–orbit coupling rest on a further run, with no atom moved. All the others leave it out.", "The hull is built from a list of measured and predicted phases of these elements, in the same method. Most of those were relaxed by a learned potential and then loosely by DFT, which in a few left the potential's cell as it was.", "In our tests the cohesive energies of 22 transition metals missed by 0.4 eV per atom on average, and a compound carries its elements' errors in proportion.", "The states at the Fermi level are averaged over about 0.1 eV.", "A label such as Ta1 counts that element's sites, in the structure's order.", "The formation energy is relative to bcc Ta, ferromagnetic fcc Ni and fcc Al.", "Our list of phases has no other structure of this formula, so none was compared."], "structure": {"cell": {"a": 7.151, "c": 3.395}, "sites": [["Ta", "3f", 0.4041, 0, 0], ["Ta", "3g", 0.7479, 0, 0.5], ["Ni", "1a", 0, 0, 0], ["Al", "2d", "1/3", "2/3", 0.5]], "relaxed_in": "r²SCAN", "before_relaxation": {"source": "a calculated one from the Alexandria database", "space_group": "P-62m", "cell": {"a": 7.19, "c": 3.416}, "sites": [["Ta", "3f", 0.4022, 0, 0], ["Ta", "3g", 0.7465, 0, 0.5], ["Ni", "1a", 0, 0, 0], ["Al", "2d", "1/3", "2/3", 0.5]]}}, "values": {"formation_energy_eV_per_atom": -0.211, "energy_above_hull_meV_per_atom": 75, "cohesive_energy_eV_per_atom": 6.83, "band_gap_eV": 0.0, "states_at_fermi_level_per_eV_per_atom": 0.54, "unenhanced_sommerfeld_coefficient_mJ_per_K2_per_mol_of_atoms": 1.28, "density_g_per_cm3": 13.23, "volume_Å3_per_atom": 16.71, "magnetic_order": "none", "formation_energy_with_spin_orbit_eV_per_atom": -0.22, "band_gap_with_spin_orbit_eV": 0.0, "states_at_fermi_level_with_spin_orbit_per_eV_per_atom": 0.55, "dimensions_of_bonding": 3, "is_polar": false, "nearest_neighbours_Å": {"Ta–Ni": 2.48, "Ta–Al": 2.72}, "neighbours": {"Ta1": "4 Al at 2.76 Å, 1 Ni at 2.89 Å and 8 Ta (2 at 2.99, 4 at 3.04 and 2 at 3.40 Å)", "Ta2": "2 Ni at 2.48 Å, 2 Al at 2.72 Å and 10 Ta at 2.99 to 3.40 Å", "Ni": "9 Ta (6 at 2.48 and 3 at 2.89 Å)", "Al": "9 Ta (3 at 2.72 and 6 at 2.76 Å)"}, "shortest_distances_of_other_pairs_Å": {"Ni–Ni": 3.4, "Al–Al": 3.4}, "lowest_mixture_of_other_formulas": [{"formula": "Ta2Al", "space_group": "P4_2/mnm", "share_of_atoms": 0.667, "formation_energy_eV_per_atom": -0.302, "structure_is_from": "the Materials Project"}, {"formula": "Ta2Ni", "space_group": "I4/mcm", "share_of_atoms": 0.333, "formation_energy_eV_per_atom": -0.253, "structure_is_from": "the Materials Project"}], "energy_above_that_mixture_meV_per_atom": 75}, "notes_on_the_results": {"notes": ["No lower state came from starting with parallel or opposed spins."]}, "run_times": {"relaxation_and_ground_state": ["The learned potential PET-OMat, first guess at the structure, which DFT may not use (9 atoms): 10 s on 4 vCPUs (AMD EPYC).", "r²SCAN single point, 10 runs: from 5 s (9 atoms, 275 k-points, light settings) to 24 s (18 atoms, 150 k-points, spin-polarised, light settings) on 4 vCPUs, summing to 1.9 min.", "r²SCAN single point, 2 runs (18 atoms, spin-polarised, light settings): 25 s (198 k-points) and 28 s (216 k-points) on 16 vCPUs (AMD EPYC).", "r²SCAN relaxation (9 atoms, 300 k-points, 6 steps): 13 s on 4 vCPUs (AMD EPYC).", "r²SCAN relaxation (9 atoms, 735 k-points, 4 steps): 10 s on 16 vCPUs (Intel Xeon).", "r²SCAN single point with band energies (9 atoms, 432 k-points, bands at 140 k-points): 9 s on 16 vCPUs (AMD EPYC).", "r²SCAN single point with density of states (9 atoms, 144 k-points, 1,152-point k-mesh for the density of states): 10 s on 4 vCPUs (AMD EPYC).", "r²SCAN+SOC single point with density of states (9 atoms, 144 k-points, 1,152-point k-mesh for the density of states): 15 s on 16 vCPUs (AMD EPYC).", "Together these used 33 vCPU-minutes."]}}